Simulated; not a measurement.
{"material": "amorphous Ga₂₉Te₅₉S₁₂", "family": "selector and phase-change alloys", "design": {"base": "Te", "second": "S", "second_percent": 12, "third": "Ga", "third_percent": 29, "fourth": null, "fourth_percent": 0}, "nominal_atomic_percent": {"Ga": 29.0, "S": 12.0, "Te": 59.0}, "method": "One cell of this glass, which learned potentials quenched from the melt and DFT then relaxed. One cell's values scatter about the glass's. The melts were cooled under a load, which was chosen to bring six trial glasses near their measured densities. So fast a quench leaves more disorder than a real glass has, and the composition may really crystallise or unmix. VASP then calculated the cells in r²SCAN+rVV10 at one k-point, without spin. A cell counts as relaxed if no force is over 0.15 eV/Å. A learned potential proposes how the ions follow a strain or a field, and directions in which it slides are pinned. That can leave one cell's modulus a fifth too high. The moduli are Voigt's averages, an upper bound. Neighbours are counted within 0.4 Å of the sum of their covalent radii but not across four-membered rings, and their means are over the atoms. The mean bond length averages each kind of bond's median. The formation energy is from the elements' crystals and molecules, whose runs had their own cutoff and k-meshes, with no correction. The electrons' responses are plain r²SCAN's. The spectrum is of independent electrons on a finer mesh, with the empty bands raised by HSE06's shift. Tauc's line is fitted where α is 100,000 to 400,000 per cm. The index is at 1550 nm, from that spectrum alone. The index leaves out the defects' absorption, below the Tauc gap or under 0.25 eV in r²SCAN. A nearly gapless cell's index can be a fifth from the others'.", "check_against_measurements": {"summary": "Against measurements on chalcogenide films and glasses, this method's mean error, and its root-mean-square error in a change, were: density 3% low and 4% (32 cases, and 1 with no value); Young's modulus 14% low and 20% (32 cases); index 7% high and 11% (18 cases); dielectric constant κ 4% high and 24% (8 cases, and 2 with no value); Tauc gap 22% low and 29% (27 cases). Over amorphous materials of all sorts, they were 1% high and 2% for 50 bond lengths, and 1% high and 13% for 53 coordination numbers. Between like materials the Tauc gap did no better than predicting no change. There were too few cases to judge dielectric constant κ. No formation energy or thermal conductivity was compared.", "properties": {"density": {"bar": "met", "least_change_taken_as_resolved": "10%"}, "Young's modulus": {"bar": "missed, with an error in a change of 20%, against a bar of 13% and 44% for predicting no change", "least_change_taken_as_resolved": "22%"}, "refractive index": {"bar": "missed, with an error in a change of 11%, against a bar of 3.5% and 22% for predicting no change", "least_change_taken_as_resolved": "13%"}, "mean bond length": {"bar": "missed, with an error in a change of 2.7% among films, against a bar of 2% and 22% for predicting no change", "least_change_taken_as_resolved": "4%"}, "mean coordination number": {"bar": "missed, with an error in a change of 13% (15% among films), against a bar of 10% and 69% for predicting no change", "least_change_taken_as_resolved": "17%"}}, "failed": {"Tauc gap, between like materials": "an error in a change of 29%, against a bar of 9% and 24% for predicting no change"}}, "atoms_in_the_cell": {"Ga": 28, "S": 12, "Te": 58}, "density_g_per_cm3": 5.159, "youngs_modulus_gpa": 27.786, "mean_coordination": 2.98, "mean_bond_length_angstrom": 2.643, "formation_energy_ev_per_atom": -0.259, "bulk_modulus_gpa": 19.673, "shear_modulus_gpa": 10.986, "failures": [], "structure_from_the_learned_potential": {"cubic_cell_side_angstrom": 14.647, "positions_angstrom": {"Ga": [[0.155, 1.317, 9.422], [7.004, 7.121, 3.375], [8.555, 0.211, 10.551], [11.746, 13.987, 1.135], [12.644, 8.506, 11.056], [13.196, 11.83, 8.916], [10.838, 5.482, 5.38], [2.339, 12.674, 9.737], [9.157, 0.107, 3.514], [4.132, 9.223, 4.204], [9.766, 6.77, 9.392], [12.602, 8.287, 7.487], [11.029, 0.078, 7.594], [6.106, 9.949, 0.931], [6.638, 6.13, 10.913], [3.917, 4.249, 6.923], [4.04, 11.692, 13.338], [7.509, 11.147, 4.601], [0.989, 13.756, 6.117], [4.807, 14.432, 3.264], [7.615, 2.468, 13.093], [14.025, 2.593, 0.855], [6.053, 12.295, 10.019], [4.706, 3.752, 13.529], [3.509, 3.593, 10.315], [2.135, 10.771, 1.336], [4.478, 12.001, 6.577], [7.203, 6.826, 7.554]], "S": [[11.963, 9.76, 9.206], [4.885, 7.093, 4.207], [3.46, 2.431, 12.216], [7.918, 5.287, 9.207], [6.185, 11.595, 14.104], [10.201, 0.846, 1.658], [5.662, 10.2, 5.687], [11.536, 13.309, 9.261], [6.792, 0.996, 11.685], [4.283, 10.448, 2.279], [2.384, 12.532, 0.014], [6.648, 4.63, 12.648]], "Te": [[8.542, 12.26, 10.741], [12.102, 4.292, 1.686], [7.147, 13.114, 2.918], [1.264, 4.172, 6.981], [3.008, 12.859, 4.541], [11.136, 3.07, 4.45], [14.018, 0.811, 4.812], [13.065, 1.835, 7.433], [4.165, 13.511, 11.423], [0.531, 7.896, 7.83], [9.387, 12.104, 13.757], [1.653, 3.595, 1.715], [12.092, 8.458, 0.582], [8.367, 2.325, 4.56], [12.336, 6.872, 3.801], [10.874, 13.473, 5.181], [4.037, 6.314, 10.314], [4.26, 0.312, 0.779], [7.335, 5.929, 1.091], [2.215, 0.188, 8.18], [8.987, 1.485, 8.33], [6.122, 13.561, 7.71], [13.263, 9.961, 13.218], [8.491, 8.87, 8.436], [4.523, 6.817, 7.516], [14.295, 11.61, 6.591], [14.634, 0.451, 11.919], [10.897, 11.601, 1.651], [10.13, 2.978, 13.277], [2.93, 10.629, 8.22], [0.327, 7.44, 10.513], [7.379, 8.47, 11.846], [5.186, 9.788, 9.902], [1.796, 2.455, 4.267], [13.526, 6.123, 14.625], [5.52, 1.403, 5.19], [8.142, 5.766, 5.337], [5.132, 2.713, 8.57], [10.886, 1.032, 11.519], [11.681, 5.788, 7.868], [4.583, 3.876, 4.383], [0.173, 12.021, 10.976], [9.351, 11.463, 6.45], [11.732, 9.198, 5.219], [14.215, 0.073, 1.622], [8.089, 9.407, 2.657], [2.629, 5.257, 13.755], [10.802, 6.817, 11.728], [6.045, 2.52, 0.778], [11.777, 13.416, 13.056], [5.713, 7.68, 14.162], [1.594, 8.67, 4.503], [13.918, 3.045, 12.918], [3.308, 9.386, 12.288], [3.11, 6.935, 1.268], [0.274, 10.64, 3.12], [0.896, 3.905, 9.762], [1.468, 8.695, 14.462]]}}, "structure_relaxed_by_dft": {"cubic_cell_side_angstrom": 14.634, "positions_angstrom": {"Ga": [[0.186, 1.228, 9.425], [7.097, 7.125, 3.41], [8.563, 0.235, 10.496], [11.758, 13.994, 1.125], [12.633, 8.665, 11.224], [13.249, 11.84, 8.934], [10.956, 5.495, 5.427], [2.388, 12.655, 9.786], [9.167, 0.116, 3.437], [4.141, 9.218, 4.23], [9.763, 6.854, 9.448], [12.665, 8.213, 7.612], [11.034, 0.028, 7.505], [6.073, 9.876, 0.944], [6.599, 6.185, 10.913], [4.012, 4.361, 6.743], [4.009, 11.589, 13.352], [7.536, 11.154, 4.579], [1.057, 13.69, 6.18], [4.777, 14.365, 3.18], [7.404, 2.53, 12.967], [13.934, 2.706, 0.943], [6.083, 12.323, 10.037], [4.368, 3.709, 13.443], [3.657, 3.644, 10.118], [2.087, 10.652, 1.358], [4.477, 11.984, 6.566], [7.303, 6.857, 7.533]], "S": [[12.023, 9.763, 9.279], [4.977, 7.097, 4.296], [3.447, 2.366, 11.93], [7.939, 5.34, 9.245], [6.165, 11.529, 14.101], [10.128, 0.828, 1.533], [5.702, 10.201, 5.689], [11.546, 13.273, 9.198], [6.721, 1.076, 11.458], [4.258, 10.409, 2.289], [2.32, 12.423, 0.024], [6.361, 4.657, 12.634]], "Te": [[8.563, 12.273, 10.792], [11.929, 4.285, 1.755], [7.147, 13.093, 2.859], [1.246, 4.401, 6.806], [2.985, 12.804, 4.519], [11.223, 3.077, 4.352], [14.07, 0.749, 4.858], [13.088, 1.766, 7.436], [4.183, 13.464, 11.492], [0.603, 7.682, 8.095], [9.424, 12.017, 13.844], [1.485, 3.858, 1.974], [12.042, 8.526, 0.598], [8.38, 2.356, 4.445], [12.574, 6.827, 3.939], [10.946, 13.48, 5.077], [4.064, 6.352, 10.116], [4.116, 0.253, 0.708], [7.318, 5.83, 1.17], [2.29, 0.181, 8.221], [9.016, 1.447, 8.227], [6.093, 13.56, 7.704], [13.355, 10.111, 13.353], [8.526, 8.945, 8.396], [4.607, 6.907, 7.309], [14.508, 11.451, 6.709], [0.011, 0.455, 11.965], [11.001, 11.586, 1.727], [9.91, 3.151, 13.139], [2.926, 10.595, 8.244], [0.083, 7.139, 10.727], [7.461, 8.445, 11.95], [5.239, 9.83, 9.819], [1.85, 2.39, 4.468], [12.906, 6.144, 14.059], [5.573, 1.403, 5.039], [8.274, 5.782, 5.355], [5.227, 2.788, 8.326], [10.834, 1.135, 11.568], [11.681, 5.717, 8.009], [4.6, 3.871, 4.22], [0.193, 12.097, 11.028], [9.42, 11.489, 6.377], [11.772, 9.09, 5.361], [14.232, 0.155, 1.596], [8.117, 9.406, 2.627], [2.15, 5.063, 13.971], [10.53, 7.154, 11.974], [5.83, 2.504, 0.667], [11.719, 13.411, 13.04], [5.682, 7.565, 14.244], [1.627, 8.59, 4.578], [14.199, 3.167, 12.957], [3.335, 9.279, 12.266], [3.216, 6.887, 1.315], [0.218, 10.494, 3.152], [1.01, 3.841, 9.551], [1.497, 8.578, 14.447]]}}, "run_times": ["melt and quench on a learned NEP in LAMMPS, and an anneal on PET-MAD-S 1.6, 6 runs (98 to 102 atoms): 974 to 1,179 s each on 4 vCPUs (AMD EPYC).", "r²SCAN+rVV10 relaxation in VASP, 6 runs (98 to 102 atoms): 754 to 1,832 s each on 16 vCPUs (AMD EPYC, Intel Xeon).", "a step, with no result, 4 runs: 121 to 368 s each on 16 vCPUs (AMD EPYC, Intel Xeon).", "r²SCAN+rVV10 elastic constants in VASP, 6 runs (98 to 102 atoms): 1,005 to 1,644 s each on 16 vCPUs (AMD EPYC, Intel Xeon).", "HSE06 levels in VASP, 4 runs (98 to 102 atoms): 176 to 371 s each on 16 vCPUs (AMD EPYC, Intel Xeon).", "r²SCAN optical spectrum in VASP, 4 runs (98 to 102 atoms): 795 to 2,340 s each on 16 vCPUs (AMD EPYC, Intel Xeon)."]}